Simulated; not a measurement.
{"formula": "BaPO3F", "space_group": "P2_1/c", "property": "band gap", "method": {"name": "HSE06, without phonons or spin–orbit coupling, but for the values that name the coupling", "program": "dft"}, "notes": ["Coordinates of k are in the reciprocal axes of the conventional cell."], "values": {"band_gap_eV": 7.32, "gap_type": "direct", "valence_top_at": "Γ", "conduction_bottom_at": "Γ", "least_direct_gap_eV": 7.32, "band_gap_with_spin_orbit_eV": 7.32}, "structure": {"cell": {"a": 9.307, "b": 8.716, "c": 9.178, "beta": 104.63}, "sites": [["Ba", "4e", 0.0263, 0.1768, 0.1905], ["Ba", "4e", 0.4307, 0.6778, 0.7897], ["P", "4e", 0.2221, 0.5715, 0.0321], ["P", "4e", 0.2774, 0.0578, 0.9805], ["O", "4e", 0.114, 0.0932, 0.9164], ["O", "4e", 0.1446, 0.6873, 0.1074], ["O", "4e", 0.164, 0.5666, 0.8624], ["O", "4e", 0.3237, 0.5993, 0.4424], ["O", "4e", 0.3338, 0.1023, 0.1442], ["O", "4e", 0.3895, 0.5723, 0.0853], ["F", "4e", 0.1763, 0.0934, 0.5859], ["F", "4e", 0.3582, 0.1786, 0.8933]], "relaxed_in": "r²SCAN", "starting_structure": "a calculated one from the Materials Project"}, "ground_state": {"method": "r²SCAN", "program": "dft", "energy_above_hull_meV_per_atom": 0, "band_gap_eV": 6.24, "magnetic_order": "none"}, "notes_on_the_results": {"notes": ["The valence bands are as high at a point near k = (0, 0.25, 0), to within 0.01 eV.", "Spin–orbit coupling doesn't change the gap in r²SCAN on this structure, and so is taken not to change HSE06's."], "on_the_method": {"known_error": "In our tests on 19 crystals other than halides to which it gave over 6 eV, HSE06 missed the measured gap, mostly an edge of absorption, by 0.65 eV on average, and was usually too narrow."}}, "run_times": {"this_property": ["HSE06 single point with band energies (48 atoms, 8 k-points, bands at 5 k-points): 28 s on 32 vCPUs (AMD EPYC).", "r²SCAN+SOC single point with band energies (48 atoms, 18 k-points, with a search for the band edges over many further k-points): 69 s on 16 vCPUs (AMD EPYC).", "Together these used 33 vCPU-minutes.", "Of these, the runs added for a study of the band edges with spin–orbit coupling (methods run: r²SCAN+SOC) used 18 vCPU-minutes.", "A calculation may also rest on runs that weren't added for it."]}}